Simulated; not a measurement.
{"formula": "LiTl2Np3O12", "space_group": "R-3m", "property": "refractive index and optical absorption", "method": {"name": "r²SCAN with spin–orbit coupling, by independent particles, with the shift that would give HSE06's gap without the coupling, and without excitons, local fields or phonons", "program": "dft", "known_error": "In our tests it missed 15 measured gaps of compounds of Tl, Pb or Bi by 0.4 eV on average, mostly too low, and eight refractive indices were 4% too high."}, "notes": ["Each transition is smeared by 0.1 eV, which limits how well an onset is placed.", "The remaining notes are on the crystal's structure and ground state.", "The ground state's two gaps alone don't show whether spin–orbit coupling has inverted the bands.", "Where empty 5f levels set the gap, that in r²SCAN can be far narrower than a hybrid functional's, and we haven't tested it against measurement.", "With spin–orbit coupling a gap in r²SCAN is usually too narrow, unless the bands are inverted, so it needn't be nearer the real one than the gap without."], "caution": "Some of these results are doubtful; see the notes after them.", "structure": {"cell": {"a": 7.844, "c": 17.142}, "sites": [["Li", "3a", 0, 0, 0], ["Tl", "6c", 0, 0, 0.39], ["Np", "9d", 0.5, 0, 0.5], ["O", "18h", 0.1263, 0.8737, 0.9335], ["O", "18h", 0.1326, 0.8674, 0.1941]], "relaxed_in": "r²SCAN", "starting_structure": "a calculated one from the Alexandria database"}, "values": {"refractive_index_at_long_wavelengths": 2.19, "electronic_permittivity": 4.79, "refractive_index_at_589_nm": 2.35, "refractive_index_at_589_nm_by_polarisation": {"across c": 2.44, "along c": 2.17}, "birefringence_at_long_wavelengths": 0.135, "birefringence_at_589_nm": 0.265, "abbe_number": null, "onset_of_direct_absorption_at_1_per_μm_eV": 2.51, "onset_above_band_gap_eV": 0.27, "onset_of_direct_absorption_at_10_per_μm_eV": 3.12, "direct_absorption_at_589_nm_per_μm": 0, "efficiency_of_an_ideal_solar_cell_0.5_μm_thick_by_direct_absorption_percent": 12.7}, "ground_state": {"method": "r²SCAN", "program": "dft", "energy_above_hull_meV_per_atom": 87, "magnetic_order": "none"}, "notes_on_the_results": {"notes": ["Every transition is moved up by 1.52 eV, which without the coupling would make the least direct gap 2.60 eV, as in HSE06. The coupling narrows r²SCAN's least direct gap by 0.37 eV, to 0.72 eV, which the shift makes 2.24 eV. It narrows r²SCAN's band gap by 0.37 eV, and the same change turns the 2.60 eV in HSE06 into 2.24 eV.", "Some polarisation reaches 1 per μm at 2.44 eV, and at 2.68 eV all of them do, a spread of 0.23 eV. By axis, it is first reached at 2.44 eV across c and 2.68 eV along c.", "Up to 9 eV, the mean ε₂, smoothed by 0.1 eV, has 5 peaks, of which the lowest in energy and the most prominent are 3.1 at 3.4 eV, 3.9 at 4.5 eV, 4.6 at 7.5 eV and 4.0 at 8.8 eV.", "The mean index rises by 0.2021 from 656 to 486 nm, for an Abbe number of 6.7, which doesn't count, since the crystal absorbs at or near those wavelengths.", "Sunlight (AM1.5G) offers 10.0 mA/cm² above the band gap of 2.24 eV, of which a film 500 nm thick on a mirror, with no reflection at its front, absorbs 7.1. With only the radiative loss of a perfect absorber with that gap, a film's efficiency would be 12.7%. That is as uncertain as the absorption near the edge.", "Without the coupling, by the same functional and shift, absorption would reach 1 per μm at 3.04 eV, which is 0.44 eV above its band gap of 2.60 eV; the spread between polarisations would be 0.38 eV; the index at 589 nm would be 2.31; a film's efficiency would be 4.2%.", "With an empty 5f shell, the real absorption can begin far under HSE06's gap. UO₃'s begins about 1 eV under it (Wei et al., Chem. Sci. 16, 6744, 2025), and uranyl salts absorb from 2.5 eV (Skrodzki et al., Sci. Rep. 8, 11629, 2018), though our HSE06 gives UO₂F₂ a gap of 5.0 eV. The shift exceeds the unshifted direct gap with the coupling, so the strength of the absorption near the edge is uncertain. r²SCAN misplaces the f levels of Np, so the transitions from or to them are unreliable."]}, "run_times": {"this_property": ["r²SCAN single point, 2 runs (18 atoms): 27 s (50 k-points) and 41 s (5×5×5 k-mesh) on 4 vCPUs (Intel Xeon).", "HSE06 single point (18 atoms, 4×4×4 k-mesh): 69 s on 16 vCPUs (Intel Xeon).", "r²SCAN+SOC single point with band energies (18 atoms, 50 k-points, with a search for the band edges over many further k-points): 60 s on 16 vCPUs (AMD EPYC).", "r²SCAN+SOC single point with independent-particle optics (18 atoms, 98 k-points, 2,646-point k-mesh for the optics, 196 empty bands): 27 min on 32 vCPUs (Intel Xeon).", "r²SCAN single point with independent-particle optics (18 atoms, 98 k-points, 2,646-point k-mesh for the optics, 98 empty bands): 4.3 min on 16 vCPUs (Intel Xeon).", "r²SCAN single point with independent-particle optics (18 atoms, 4×4×4 k-mesh, 98 empty bands, k·p interpolation between the k-points): 9.0 min on 4 vCPUs (Intel Xeon).", "Together these used 17 vCPU-hours."]}}